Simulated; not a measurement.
{"series": "Crystals of Ru with 3 ligands bound by 2 O", "what_changes": "the ligands, or the crystal's form", "about": "These values are gathered from the members' own records, and the series may have further members that aren't given here. A pair of members is compared in the methods that have both. The methods disagree on it if two put it in opposite orders, each by more than any stated margin, and it's otherwise too close to tell if one is within that margin. Signs are counted likewise. A percentage is null where the mean size is within the margin. Agreement between methods doesn't show that they're right.", "quantities": [{"quantity": "the static energy of sublimation, in kJ/mol", "methods_and_checks": ["Plane-wave PAW DFT in VASP 6.6.1, at 520 eV, without spin–orbit coupling. rev-vdW-DF2 relaxed the crystal, with its cell and in its starting symmetry unless a mode at Γ proved clearly unstable, and the free molecule. r²SCAN-D4, r²SCAN+rVV10 and, in all but the dearest crystals, PBE0-D4 are single points on those structures. The compound is taken to stay this crystal and to evaporate whole: melting, other crystal forms, the loss of a ligand and decomposition weren't calculated, so a value doesn't show that it can be sublimed. In a check against measurements, rev-vdW-DF2 met our marks for enthalpies and temperatures, but missed our mark for changes between like compounds. They're mostly halides, carbonyls, cyclopentadienyls and β-diketonates, with no amide or alkoxide. Some vibrations, single points and gases' shapes were redone after its first scores. On 69 measured crystals the enthalpy's mean error was 13% in rev-vdW-DF2, 13% in r²SCAN-D4, 19% in r²SCAN+rVV10 and 11% in PBE0-D4, with biases of +8%, +3%, +17% and +3%. Part of that is the measurements', as two of one compound differ by 13% on average, in the 39 that have several. In rev-vdW-DF2 the change between 92 like pairs was off by 14 kJ/mol (81% of its mean size), with the right sign in 40 of the 53 changes of 10 kJ/mol or more. On 29, the kelvins at which a measured pressure is reached were off by 8%, 12%, 8% and 12%, in that order of methods, and the pressures by a mean 1.0, 1.6, 1.0 and 1.7 powers of ten. For the 16 metal-organics, hypothetical packings included, log10 of the calculated pressure over the measured one averaged +1.2, +1.9, +0.1 and +2.4, and 9 M(acac)3's entropies of sublimation were 12 to 20% too high, which r²SCAN+rVV10's high enthalpies offset. Hypothetical packings were off by 24% in 25 enthalpies and 15% in 6 temperatures, in rev-vdW-DF2. The worst temperature, ZrBr4's, was off by -44%."], "members": [{"member": "Ru(acac)3 (acac is CC(=O)C=C(C)[O-]) in P2_1/c, COD 7027948", "note": "One k-point may be too few for the crystal's vibrations (its gap is 0.2 eV, and their cell has forces of up to 0.01 eV/Å), so the entropy and its lowest modes are less sure.", "rev-vdW-DF2": 145.8, "r²SCAN-D4": 138.1, "r²SCAN+rVV10": 154.3, "PBE0-D4": 134.5}, {"member": "Ru(C5H7O3)3 (C5H7O3 is COC(=O)C=C(C)[O-]) in P-1, hypothetical, packed as its analogue in COD 2224525", "rev-vdW-DF2": 145.4, "r²SCAN-D4": 136.1, "r²SCAN+rVV10": 153.0, "PBE0-D4": 133.9}, {"member": "Ru(C7H9O2)3 (C7H9O2 is CC(=O)C1=C([O-])CCC1) in P2_1/c, hypothetical, packed as its analogue in COD 2234989", "rev-vdW-DF2": 189.6, "r²SCAN-D4": 174.9, "r²SCAN+rVV10": 198.5, "PBE0-D4": 169.2}, {"member": "Ru(C7H4BrO2)(acac)2 (C7H4BrO2 is O=c1ccc(Br)ccc1[O-]; acac is CC(=O)C=C(C)[O-]) in P2_1, COD 1554049", "rev-vdW-DF2": 164.7, "r²SCAN-D4": 156.5, "r²SCAN+rVV10": 173.2, "PBE0-D4": 158.5}, {"member": "Ru(C5H6ClO2)3 (C5H6ClO2 is CC(=O)C(Cl)=C(C)[O-]) in C2/c, hypothetical, packed as its analogue in COD 2235089", "rev-vdW-DF2": 150.5, "r²SCAN-D4": 136.7, "r²SCAN+rVV10": 157.8, "PBE0-D4": 134.0}, {"member": "Ru(C9H15O2)3 (C9H15O2 is CCCCC(C(C)=O)=C(C)[O-]) in P-1, hypothetical, packed as its analogue in COD 4345632", "rev-vdW-DF2": 204.0, "r²SCAN-D4": 184.4, "r²SCAN+rVV10": 212.1, "PBE0-D4": 172.9}, {"member": "Ru(thd)3 (thd is CC(C)(C)C(=O)C=C([O-])C(C)(C)C) in C2/c, hypothetical, packed as its analogue in COD 4110801", "rev-vdW-DF2": 153.8, "r²SCAN-D4": 133.4, "r²SCAN+rVV10": 158.2}, {"member": "Ru(hfac)3 (hfac is FC(F)(F)C(=O)C=C([O-])C(F)(F)F) in P2_1/c, hypothetical, packed as its analogue in COD 4318157", "rev-vdW-DF2": 123.6, "r²SCAN-D4": 127.4, "r²SCAN+rVV10": 157.9, "PBE0-D4": 108.7}], "agreement": {"margin": 2.0, "all methods": {"on_each_member's_sign": {"agree": 8, "disagree": 0}, "on_each_pair's_order": {"agree": 18, "disagree": 5, "too_close_to_tell": 5}}, "r²SCAN-D4 against rev-vdW-DF2": {"on_each_member's_sign": {"agree": 8, "disagree": 0}, "on_each_pair's_order": {"agree": 22, "disagree": 3, "too_close_to_tell": 3}, "mean_difference": -11.2, "mean_absolute_difference_as_percent_of_the_mean_size": 7.6, "mean_absolute_difference_in_changes_between_members_as_percent_of_their_mean_size": 30.0}, "r²SCAN+rVV10 against rev-vdW-DF2": {"on_each_member's_sign": {"agree": 8, "disagree": 0}, "on_each_pair's_order": {"agree": 22, "disagree": 2, "too_close_to_tell": 4}, "mean_difference": 10.9, "mean_absolute_difference_as_percent_of_the_mean_size": 6.9, "mean_absolute_difference_in_changes_between_members_as_percent_of_their_mean_size": 26.1}, "PBE0-D4 against rev-vdW-DF2": {"on_each_member's_sign": {"agree": 7, "disagree": 0}, "on_each_pair's_order": {"agree": 18, "disagree": 0, "too_close_to_tell": 3}, "mean_difference": -16.0, "mean_absolute_difference_as_percent_of_the_mean_size": 10.0, "mean_absolute_difference_in_changes_between_members_as_percent_of_their_mean_size": 28.1}}}]}